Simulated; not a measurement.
{"formula": "NaNiPO4", "space_group": "Pnma", "property": "phonon spectrum", "method": {"name": "harmonic phonons by finite displacements in r²SCAN+U", "program": "Our DFT code for the forces and phonopy 4.13 for the interpolation, with our own scripts for the force constants and sums", "known_error": "In our tests of r²SCAN, 11 of 136 crystals with a measured structure had an imaginary mode, and in 7 crystals whose lowest mode was at 20i to 73i cm⁻¹, VASP's lay within 9 cm⁻¹ of it."}, "notes": ["The force constants are from frozen waves at 8 distinct wavevectors, on a superlattice that is at least 9 Å across.", "The LO–TO splitting is from Born charges and ε∞ found by perturbation theory in our DFT code with PBEsol+U, on the crystal as relaxed in PBEsol+U, with a U of 6.2 eV on Ni, so the longitudinal modes and the highest frequency are less sure than the rest.", "The optical frequencies at Γ are without the shift of the longitudinal modes.", "The zone's boundary is listed only where a wave doubles the cell.", "The dispersion's lines are in the reciprocal axes of the conventional cell, and run from Γ up to the wave that doubles the primitive cell. A point with * is interpolated, which is least sure for the lowest branches, and can make a real mode imaginary. At ζ = 0 the longitudinal modes have their shift for that direction. On a superlattice under 10 Å across, a low mode with * can be off by half or more, as one was in our test of HfVGe. A mode with * that lies below the lowest calculated one may be the interpolation's own error.", "A negative frequency is an imaginary one.", "Wavevectors q are in the reciprocal axes of the conventional cell.", "The remaining notes are on the crystal's structure and ground state.", "In our tests on oxides of divalent Mn or Ni, the gap in r²SCAN with a U was mostly too narrow, by up to 1.8 eV.", "r²SCAN+U can choose the wrong magnetic order, or give one to a crystal that really has none."], "caution": "Some of these results are doubtful; see the notes after them.", "values": {"has_imaginary_modes": true, "most_imaginary_frequency_cm-1": -49, "most_imaginary_at": "q = (0, 0, 1/2)", "highest_frequency_cm-1": 1157, "optical_frequencies_at_gamma_cm-1": [53, 55, 97, 99, 116, 121, 122, 126, 141, 143, 158, 165, 168, 170, 173, 187, 190, 193, 200, 200, 202, 206, 206, 214, 220, 222, 226, 245, 248, 249, 254, 256, 280, 285, 292, 296, 298, 304, 308, 345, 349, 353, 357, 359, 375, 436, 438, 440, 447, 454, 468, 471, 473, 545, 546, 550, 561, 571, 579, 583, 591, 610, 615, 626, 638, 917, 919, 920, 927, 945, 952, 975, 1019, 1043, 1053, 1074, 1078, 1094, 1108, 1116, 1130], "highest_longitudinal_frequency_at_gamma_cm-1": 1157, "frequencies_at_zone_boundary_cm-1": {"q = (0, 0, 1/2)": [-49, -49, 111, 111, 115, 115, 137, 137, 139, 139, 147, 147, 157, 157, 169, 169, 170, 170, 173, 173, 176, 176, 189, 189, 200, 200, 215, 215, 215, 215, 241, 241, 263, 263, 268, 268, 291, 291, 309, 309, 310, 310, 334, 334, 337, 337, 354, 354, 438, 438, 456, 456, 463, 463, 478, 478, 546, 546, 555, 555, 582, 582, 588, 588, 616, 616, 635, 635, 914, 914, 939, 939, 958, 958, 990, 990, 1064, 1064, 1099, 1099, 1103, 1103, 1142, 1142], "q = (1/2, 0, 1/2)": [-39, -39, 114, 114, 127, 127, 128, 128, 130, 130, 131, 131, 150, 150, 161, 161, 171, 171, 171, 171, 184, 184, 187, 187, 200, 200, 213, 213, 226, 226, 256, 256, 256, 256, 278, 278, 291, 291, 301, 301, 312, 312, 334, 334, 336, 336, 354, 354, 438, 438, 454, 454, 459, 459, 484, 484, 538, 538, 560, 560, 582, 582, 587, 587, 616, 616, 635, 635, 919, 919, 925, 925, 975, 975, 980, 980, 1066, 1066, 1099, 1099, 1103, 1103, 1141, 1141], "q = (1/2, 0, 0)": [52, 52, 68, 68, 72, 72, 120, 120, 127, 127, 137, 137, 152, 152, 158, 158, 176, 176, 188, 188, 194, 194, 202, 202, 207, 207, 218, 218, 221, 221, 243, 243, 269, 269, 275, 275, 279, 279, 298, 298, 304, 304, 347, 347, 367, 367, 370, 370, 443, 443, 447, 447, 454, 454, 473, 473, 547, 547, 560, 560, 575, 575, 590, 590, 612, 612, 633, 633, 918, 918, 927, 927, 961, 961, 1022, 1022, 1048, 1048, 1084, 1084, 1118, 1118, 1121, 1121], "q = (0, 1/2, 0)": [62, 62, 82, 82, 110, 110, 110, 110, 118, 118, 158, 158, 162, 162, 171, 171, 177, 177, 186, 186, 205, 205, 207, 207, 211, 211, 227, 227, 242, 242, 250, 250, 253, 253, 269, 269, 270, 270, 294, 294, 296, 296, 318, 318, 356, 356, 363, 363, 441, 441, 442, 442, 460, 460, 475, 475, 545, 545, 554, 554, 578, 578, 584, 584, 631, 631, 638, 638, 918, 918, 923, 923, 949, 949, 998, 998, 1055, 1055, 1058, 1058, 1122, 1122, 1150, 1150], "q = (0, 1/2, 1/2)": [81, 81, 94, 94, 141, 141, 143, 143, 145, 145, 148, 148, 153, 153, 162, 162, 177, 177, 181, 181, 189, 189, 201, 201, 204, 204, 215, 215, 240, 240, 248, 248, 263, 263, 263, 263, 272, 272, 292, 292, 300, 300, 310, 310, 331, 331, 350, 350, 442, 442, 453, 453, 473, 473, 476, 476, 546, 546, 550, 550, 582, 582, 583, 583, 625, 625, 633, 633, 914, 914, 938, 938, 957, 957, 994, 994, 1073, 1073, 1077, 1077, 1110, 1110, 1140, 1140], "q = (1/2, 1/2, 0)": [83, 83, 83, 83, 107, 107, 107, 107, 135, 135, 135, 135, 170, 170, 170, 170, 189, 189, 189, 189, 204, 204, 204, 204, 214, 214, 214, 214, 249, 249, 249, 249, 256, 256, 256, 256, 275, 275, 275, 275, 313, 313, 313, 313, 358, 358, 358, 358, 443, 443, 443, 443, 468, 468, 468, 468, 550, 550, 550, 550, 581, 581, 581, 581, 633, 633, 633, 633, 922, 922, 922, 922, 977, 977, 977, 977, 1056, 1056, 1056, 1056, 1135, 1135, 1135, 1135], "q = (1/2, 1/2, 1/2)": [89, 89, 89, 89, 122, 122, 122, 122, 150, 150, 150, 150, 160, 160, 160, 160, 186, 186, 186, 186, 189, 189, 189, 189, 214, 214, 214, 214, 240, 240, 240, 240, 265, 265, 265, 265, 292, 292, 292, 292, 302, 302, 302, 302, 336, 336, 336, 336, 448, 448, 448, 448, 477, 477, 477, 477, 548, 548, 548, 548, 583, 583, 583, 583, 628, 628, 628, 628, 921, 921, 921, 921, 979, 979, 979, 979, 1073, 1073, 1073, 1073, 1127, 1127, 1127, 1127]}, "dispersion_cm-1": {"(ζ, 0, 0)": {"ζ = 0": [0, 0, 0, 53, 55, 99, 104, 116, 121, 122, 126, 143, 157, 158, 165, 168, 170, 173, 190, 193, 200, 200, 202, 206, 206, 209, 214, 220, 222, 226, 248, 249, 254, 256, 263, 280, 285, 292, 298, 304, 304, 308, 345, 353, 357, 359, 375, 378, 436, 438, 440, 447, 454, 468, 473, 473, 545, 550, 553, 561, 571, 579, 590, 591, 610, 615, 626, 638, 917, 919, 927, 931, 945, 975, 1019, 1023, 1043, 1053, 1078, 1094, 1108, 1116, 1116, 1130], "ζ = 1/4*": [33, 39, 54, 55, 68, 89, 95, 118, 121, 127, 132, 143, 149, 162, 167, 168, 169, 174, 187, 187, 196, 196, 200, 209, 210, 213, 214, 215, 219, 226, 240, 255, 257, 260, 263, 278, 288, 289, 296, 301, 304, 306, 345, 351, 361, 361, 372, 376, 439, 441, 443, 446, 452, 464, 473, 473, 545, 549, 556, 561, 572, 578, 590, 591, 610, 614, 629, 637, 916, 922, 923, 931, 950, 971, 1020, 1023, 1045, 1051, 1080, 1089, 1113, 1117, 1117, 1127], "ζ = 1/2": [52, 52, 68, 68, 72, 72, 120, 120, 127, 127, 137, 137, 152, 152, 158, 158, 176, 176, 188, 188, 194, 194, 202, 202, 207, 207, 218, 218, 221, 221, 243, 243, 269, 269, 275, 275, 279, 279, 298, 298, 304, 304, 347, 347, 367, 367, 370, 370, 443, 443, 447, 447, 454, 454, 473, 473, 547, 547, 560, 560, 575, 575, 590, 590, 612, 612, 633, 633, 918, 918, 927, 927, 961, 961, 1022, 1022, 1048, 1048, 1084, 1084, 1118, 1118, 1121, 1121]}, "(0, ζ, 0)": {"ζ = 0": [0, 0, 0, 55, 90, 97, 99, 116, 121, 122, 126, 141, 143, 158, 165, 168, 170, 173, 187, 190, 197, 200, 202, 206, 206, 209, 214, 219, 222, 226, 245, 248, 249, 254, 256, 280, 285, 296, 298, 304, 308, 339, 345, 349, 353, 357, 359, 380, 438, 438, 440, 447, 454, 468, 471, 473, 545, 546, 550, 561, 571, 579, 583, 591, 610, 626, 638, 646, 917, 919, 920, 927, 945, 952, 975, 1019, 1043, 1053, 1074, 1094, 1108, 1116, 1130, 1157], "ζ = 1/4*": [32, 44, 62, 81, 94, 100, 118, 120, 127, 132, 135, 137, 143, 161, 161, 166, 171, 187, 188, 192, 193, 200, 202, 205, 209, 212, 217, 223, 225, 232, 233, 251, 253, 256, 258, 282, 289, 294, 295, 299, 301, 319, 320, 338, 354, 356, 362, 373, 437, 440, 445, 448, 449, 468, 472, 474, 545, 546, 550, 560, 573, 581, 582, 584, 621, 630, 636, 644, 917, 919, 921, 926, 946, 951, 980, 1014, 1046, 1053, 1067, 1075, 1114, 1123, 1138, 1156], "ζ = 1/2": [62, 62, 82, 82, 110, 110, 110, 110, 118, 118, 158, 158, 162, 162, 171, 171, 177, 177, 186, 186, 205, 205, 207, 207, 211, 211, 227, 227, 242, 242, 250, 250, 253, 253, 269, 269, 270, 270, 294, 294, 296, 296, 318, 318, 356, 356, 363, 363, 441, 441, 442, 442, 460, 460, 475, 475, 545, 545, 554, 554, 578, 578, 584, 584, 631, 631, 638, 638, 918, 918, 923, 923, 949, 949, 998, 998, 1055, 1055, 1058, 1058, 1122, 1122, 1150, 1150]}, "(0, 0, ζ)": {"ζ = 0": [0, 0, 0, 53, 55, 97, 99, 116, 121, 122, 141, 143, 144, 158, 166, 168, 170, 173, 187, 190, 193, 200, 200, 202, 206, 210, 214, 219, 225, 226, 245, 248, 252, 254, 277, 280, 285, 292, 296, 298, 304, 308, 345, 349, 353, 359, 375, 384, 436, 438, 440, 447, 454, 469, 471, 473, 545, 546, 558, 561, 571, 579, 583, 606, 610, 615, 626, 638, 919, 920, 927, 927, 945, 952, 987, 1019, 1043, 1074, 1078, 1094, 1108, 1116, 1130, 1146], "ζ = 1/4*": [-40, 26, 66, 76, 104, 108, 118, 125, 126, 137, 140, 141, 149, 162, 163, 166, 176, 177, 179, 184, 186, 188, 193, 195, 207, 209, 210, 213, 217, 221, 247, 252, 255, 260, 269, 274, 278, 295, 298, 301, 302, 316, 340, 341, 342, 357, 363, 366, 436, 439, 452, 454, 455, 465, 469, 481, 547, 547, 550, 559, 574, 582, 584, 600, 612, 622, 622, 640, 916, 917, 930, 934, 953, 957, 987, 1009, 1053, 1066, 1085, 1096, 1105, 1121, 1127, 1147], "ζ = 5/12*": [-51, -41, 100, 107, 116, 118, 130, 134, 141, 142, 144, 154, 154, 157, 163, 165, 168, 172, 175, 175, 179, 181, 191, 193, 195, 200, 212, 213, 218, 219, 239, 247, 262, 265, 265, 271, 289, 290, 306, 306, 309, 314, 335, 335, 335, 343, 354, 356, 437, 438, 455, 456, 463, 463, 474, 481, 545, 547, 553, 556, 579, 584, 585, 592, 615, 618, 631, 637, 914, 914, 938, 938, 957, 958, 988, 995, 1062, 1065, 1095, 1098, 1103, 1108, 1138, 1145], "ζ = 1/2": [-49, -49, 111, 111, 115, 115, 137, 137, 139, 139, 147, 147, 157, 157, 169, 169, 170, 170, 173, 173, 176, 176, 189, 189, 200, 200, 215, 215, 215, 215, 241, 241, 263, 263, 268, 268, 291, 291, 309, 309, 310, 310, 334, 334, 337, 337, 354, 354, 438, 438, 456, 456, 463, 463, 478, 478, 546, 546, 555, 555, 582, 582, 588, 588, 616, 616, 635, 635, 914, 914, 939, 939, 958, 958, 990, 990, 1064, 1064, 1099, 1099, 1103, 1103, 1142, 1142]}}, "density_of_states": {"bin_width_cm-1": 100, "percent_of_modes": [4, 23, 19, 10, 10, 10, 5, 0, 0, 9, 5, 5], "percent_imaginary": 0.4}, "mean_frequency_cm-1": null, "zero_point_energy_meV_per_atom": null, "vibrational_entropy_J_per_K_mol_atoms": null, "isochoric_heat_capacity_J_per_K_mol_atoms": null}, "structure": {"cell": {"a": 8.819, "b": 6.682, "c": 4.984}, "sites": [["Na", "4c", 0.1466, 0.25, 0.477], ["Ni", "4a", 0, 0, 0], ["P", "4c", 0.3225, 0.25, 0.9678], ["O", "4c", 0.1449, 0.25, 0.9535], ["O", "4c", 0.382, 0.25, 0.261], ["O", "8d", 0.1224, 0.5631, 0.3218]], "relaxed_in": "r²SCAN+U (U = 2.4 eV on Ni)", "starting_structure": "a calculated one from the Materials Cloud three-dimensional crystals database, as copied in the data set Massive Atomic Diversity"}, "ground_state": {"method": "r²SCAN+U", "program": "our DFT code", "energy_above_hull_meV_per_atom": 0, "magnetic_order": "antiferromagnetic"}, "notes_on_the_results": {"notes": ["There are imaginary modes at 2 of the 8 wavevectors that were calculated. The lowest calculated mode is 49i cm⁻¹ at q = (0, 0, 1/2). It has 58% of its kinetic energy on Ni, 24% on O and 11% on Na. Ni moves furthest. So the crystal would distort at 0 K, unless zero-point motion prevents it. Heat can make such a structure stable, which harmonic phonons can't show.", "The sums over the modes don't count as values, since they need every mode to be real. With every imaginary mode, which is 0.4% of all, taken as a real one of the same size, the sums over the zone give a mean frequency of 443 cm⁻¹, a zero-point energy of 82.4 meV per atom, and at 298 K an entropy of 18.0 and a heat capacity of 17.3 J/(K·mol of atoms). The lowest gap in the spectrum runs from 384 to 436 cm⁻¹.", "The forces are those of its calculated antiferromagnetic order at 0 K."]}, "run_times": {"this_property": ["Our DFT code, r²SCAN+U single point, 113 runs (spin-polarised): from 14 s (28 atoms, 32 k-points) to 51 s (56 atoms, 16 k-points) on 16 vCPUs, summing to 58 min.", "Our DFT code, PBEsol+U single point (28 atoms, 36 k-points, spin-polarised): 18 s on 4 vCPUs (AMD EPYC).", "Our DFT code, PBEsol+U single point (28 atoms, 120 k-points, spin-polarised): 17 s on 16 vCPUs (AMD EPYC).", "Our DFT code, PBEsol+U relaxation (28 atoms, 36 k-points, spin-polarised, 6 steps): 15 s on 16 vCPUs (AMD EPYC).", "Our DFT code, PBEsol+U single point with band energies, 3 runs (28 atoms, 120 k-points, spin-polarised): from 19 s (bands at 24 k-points) to 34 s (bands at 82 k-points) on 16 vCPUs (AMD EPYC), summing to 76 s.", "Our DFT code, PBEsol+U DFPT permittivity and Born charges with their ground state (28 atoms, 36 k-points, further k-points of its own for the field's response, spin-polarised): 65 s on 16 vCPUs (AMD EPYC).", "phonopy, phonon spectrum and thermal properties from given force constants (28 atoms): 6 s on 4 vCPUs (AMD EPYC).", "phonopy, phonon density of states from given force constants (28 atoms): 3 s on 4 vCPUs (AMD EPYC).", "phonopy, phonon dispersion from given force constants (28 atoms): 2 s on 4 vCPUs (AMD EPYC).", "Together these used 16 vCPU-hours."]}}